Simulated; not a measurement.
{"formula": "LaS2", "space_group": "Pnma", "property": "point defect", "of": {"defect": "La vacancy"}, "method": {"name": "HSE06 supercell at one k-point, with the atoms held where r²SCAN left them after a search in PBEsol, and corrected for its size", "program": "VASP 6.6.1, with our DFT code for the band gap and the permittivities, and pydefect 0.10.1 for the correction", "known_error": "This sort of defect wasn't checked systematically, but donors' levels deeper than 0.1 eV were 0.3 eV from measured ones on average, and anion vacancies' 0.5 eV; it binds localised holes less deeply than our study in r²SCAN, by up to 2 eV in the widest gaps."}, "notes": ["Charges from +3 to −3 were calculated, in a supercell of 96 atoms whose images lie 11.7 Å apart. There, at one mean-value k-point, away from Γ, VASP relaxed 19 defect structures with PBEsol, and then, with r²SCAN, the best at each charge that the defect held. A relaxation stops, often at its first step in the second functional, once it is predicted to gain under 4 meV more in the first or 8 meV in the second, and that gain is counted. One that runs out of steps may have up to 50 meV left. The size correction (after Kumagai and Oba) uses a static permittivity of 16.3 to 19.6 by axis.", "VASP then ran HSE06 on six of the defect's structures and on the perfect cell, with the atoms held. Those are the states that were stable in r²SCAN or might become so, and the hybrid hasn't tested any other charge. The valence-band top is the perfect cell's highest level, moved by r²SCAN's step from its k-point to the true top, and the gap of 1.3 eV is HSE06's by our DFT code.", "Only the nearest neighbours are listed, so longer bonds may be left out."], "caution": "Some of these results are doubtful; see the notes after them.", "structure": {"cell": {"a": 8.185, "b": 16.42, "c": 4.165}, "sites": [["La", "8d", 0.1301, 0.1116, 0.2161], ["S", "4c", 0.0995, 0.25, 0.6591], ["S", "4c", 0.3939, 0.25, 0.1432], ["S", "8d", 0.1255, 0.5672, 0.2378]], "relaxed_in": "r²SCAN", "starting_structure": "a calculated one from the Materials Project"}, "values": {"host_band_gap_eV": 1.3, "stable_charges": [0, -2, -3], "further_charges_may_be_stable": true, "transition_levels": [{"charges": "0/-2", "above_valence_band_eV": 0.25, "below_conduction_band_eV": 1.06}, {"charges": "-2/-3", "above_valence_band_eV": 0.63, "below_conduction_band_eV": 0.67}]}, "ground_state": {"method": "r²SCAN", "program": "our DFT code", "energy_above_hull_meV_per_atom": 0, "magnetic_order": "none"}, "notes_on_the_results": {"notes": ["As the Fermi level rises through the gap, the defect's charge goes from 0 to −2, then −3. (0/−2) lies 0.25 eV above the valence-band top and 1.06 eV below the conduction-band bottom. It takes more than one electron at once, but there the charge −1 lies 0.10 eV higher, so near that a negative U isn't shown. (−2/−3) lies 0.63 eV above the valence-band top and 0.67 eV below the conduction-band bottom. No positive state was found to be stable in the gap (though the crossing (+1/0) lies only 0.03 eV inside the valence band).", "Counting from the valence-band top, the study from r²SCAN's energies, in the same gap, has (0/−1) not settled; (−1/−2) not settled; (−2/−3) at 0.72 eV. That study's energy at a charge of −2 isn't plain r²SCAN's, whose self-interaction tends to spread a carrier. The trapped hole's energy is taken from its orbital, as calculated in the same structure without that carrier. Not all of that study's levels are settled.", "At a charge of 0, with one unpaired electron and 64% of the atoms' spin on two S, one S atom nearby moves 1.1 Å towards the site, and then has 1 S at 2.10 Å, while one other S atom moves 0.7 Å, and 4 atoms have between them formed 2 S–S bonds of 2.11 Å. At a charge of −2, with one unpaired electron and 67% of the atoms' spin on two S, its 9 nearest S (at first 2.91 to 3.26 Å away) move by up to 0.2 Å outwards and 0.1 Å inwards. At a charge of −3, its 9 nearest S (at first 2.91 to 3.26 Å away) move by up to 0.2 Å outwards.", "With self-interaction taken out, the study in r²SCAN traps a hole 0.72 eV from the valence-band top, at a charge of −2. Methods can differ by half an eV or more on such a carrier, even on one structure.", "Much of the conduction-band bottom lies on La, whose 4f levels r²SCAN misplaces, so the defect's levels are less sure than usual.", "The study in r²SCAN has these doubts, which the hybrid hasn't tested. Two or more of the vacancy's holes can bond the anions around it in many ways, and the search began from few of those. In our tests on cations' vacancies a wider one lowered some states by over 1 eV, and changed the stable charges of 25 of 38, mostly by adding a positive one low in the gap. So at the charges that hold that many holes the energy may be too high, and a stable charge or a level may be missing or wrong.", "The remaining notes are on the crystal's structure and ground state.", "The crystal's relaxation began in space group Pna2_1 with 24 atoms in the primitive cell, and ended within 0.03 Å of the higher symmetry of space group Pnma.", "At its size, the gap in r²SCAN is typically 20 to 40% too narrow, by our tests, and can be under half the real one."]}, "run_times": {"this_property": ["Our DFT code, r²SCAN single point (24 atoms, 16 k-points): 20 s on 4 vCPUs (AMD EPYC).", "Our DFT code, HSE06 single point with band energies (24 atoms, 30 k-points, bands at 1 k-point): 3.4 min on 32 vCPUs (AMD EPYC).", "Our DFT code, r²SCAN single point with band energies (24 atoms, 32 k-points, bands at 4 k-points): 36 s on 4 vCPUs (AMD EPYC).", "Our DFT code, r²SCAN DFPT Γ-point phonons, permittivity and Born charges with their ground state (24 atoms, 40 k-points, further k-points of its own for the field's response): 2.6 min on 16 vCPUs (AMD EPYC).", "pydefect, finite-size charge corrections, 38 runs: 2 to 10 s each on 4 vCPUs, summing to 2.8 min.", "Its runs, timed or not, include those on the perfect crystal, and the semilocal search for the defect's structures."]}}